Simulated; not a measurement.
{"title": "Diffusion of Ca through Ta₂C, by Ta vacancies", "series": ["Ca in conducting carbides, on a metal's site", "Guests in Ta₂C, on the Ta site"], "method": "Plane-wave PAW DFT in our DFT code, in a neutral periodic cell of the ideal crystal, of fixed size, at 0 K, with no zero-point energy or spin–orbit coupling. The learned potential PET-OMat-S 1.0 proposed starting structures, and gives none of the values. r²SCAN relaxed them with quicker settings: a 2×2×2 k-mesh, a smearing of 0.2 eV, coarser grids, larger cores for a host's late metals, and plane waves that fade out around 390 eV. r²SCAN's energies are single points at those structures, on a 6×6×6 mesh (interpolated from a coarser one) with that cutoff at 390 eV and a search for lower electronic and magnetic states, and are extrapolated from a smearing of 0.1 eV to none. PBEsol, RPBE and optB86b-vdW gave single points on the coarse mesh, with spin only where r²SCAN has moments and with those structures stretched to each one's own lattice, and take r²SCAN's correction for the mesh. Tantalum has 13 valence electrons.", "search": "The potential found 16 forms and tried 76 paths between them. r²SCAN then made 15 relaxations, screened the saddles that could matter by single points, and made 7 climbing-image elastic bands, from bent starts. No saddle's vibrations were calculated. The search allows one vacancy, within 5.5 Å of the guest, and at most one host atom on a wrong site, so it leaves out clusters of vacancies. This is diffusion through the perfect lattice, while in a real film grain boundaries are often much faster.", "definitions": "The migration barrier is the highest saddle of the lowest path found on which the guest can travel without end, over the defect's lowest form. The pair has to travel as a whole, so the vacancy must also get round the guest, or leave it and come back. A binding energy is positive where the two attract. The activation energies are the highest saddle over the lone guest on its site, with and without the cost of making the vacancy, and hold at low temperature while few guests are paired. But where a vacancy costs less than the binding energy, most guests on these sites are paired in equilibrium, so the one with equilibrium vacancies counts from the pair, and equals the migration barrier. Clusters aren't allowed for. A guest that prefers another sort of site has to pay that difference too. A removed host atom goes to a reservoir at either of two limits. Each is where the host meets that pure element (body-centred cubic Ta; diamond) or, if that comes first, where the other element's vacancies cost nothing. Each method has its own limits, which are named as in r²SCAN. These are outer bounds, which ignore antisites, the host's other compounds and any that the guest would form. A relaxation volume is by how much the defect would swell the crystal at a fixed shape (which the bulk modulus also assumes), and directions are on the conventional cell's three axes.", "known_errors": "Against measurements, the main method's activation energies with equilibrium vacancies, taken at a pure element's chemical potential or midway between the two and not at these records' narrower limits, were 51% off on average (2.25 eV, and at worst 101% too high, for Mo in MoSi₂) for 10 cases in TiC, ZrC, NbC, NiAl, MoSi₂, TiSi₂, CoSi₂ and TiN, and 9 were too high. That misses our mark for the values. The other functionals erred alike. The cell's size and the search's limits explain a part. The rest, which wasn't tested, is probably that real samples are off stoichiometry, and diffuse by clusters of defects or along boundaries. So diffusion in a real film may be many decades faster. The barrier wasn't checked apart from the other terms. In tests, a final mesh 1.6 times as dense moved 9 barriers by 0.01 eV on average (0.4% of their size, and 0.03 eV at most), and 21 vacancies' formation energies by 0.03 eV on average (1.4% of their size, and 0.13 eV at most). Cells of twice the size moved 14 barriers by 0.09 eV on average (3.0% of their size, and 0.39 eV at most), and 12 vacancies' formation energies by 0.07 eV on average (2.3% of their size, and 0.29 eV at most). VASP in our DFT code's place moved 7 barriers by 0.01 eV on average (0.3% of their size, and 0.02 eV at most), and 4 vacancies' formation energies by 0.01 eV on average (0.3% of their size, and 0.02 eV at most). The search can miss a lower path or form. Of 53 routes that a test searched again, twice as hard and with other potentials, 4 ended with a saddle or a resting form over 0.1 eV lower, and 2 with one that much higher, by up to 23% of the barrier. Binding energies are less sure in proportion. The denser mesh moved 7 of them by 0.03 eV on average (9% of their size, and 0.06 eV at most), and the larger cells moved 10 by 0.04 eV (10%, and 0.14 eV at most).", "host": {"name": "Ta₂C", "structure": "anti-CdI₂ type", "space_group": "P-3m1 (164)", "r²SCAN lattice constants, Å": [3.11, 3.11, 4.942], "r²SCAN bulk modulus, GPa": 270, "supercell": "108 sites, at least 11.85 Å from their images", "formation energy, eV per atom": {"r²SCAN": -0.73, "PBEsol": -0.67, "RPBE": -0.66, "optB86b-vdW": -0.66}, "r²SCAN mean Bader charges, e": {"Ta": 1.0, "C": -2.01}, "r²SCAN chemical potentials, in eV from the pure elements'": {"Ta-rich": {"Ta": 0.0, "C": -2.19}, "C-rich": {"Ta": -1.1, "C": 0.0}}}, "values": {"migration barrier, eV": {"r²SCAN": 4.39, "PBEsol": 4.3, "RPBE": 4.2, "optB86b-vdW": 4.13}, "vacancy's formation energy, eV": {"against pure Ta": {"r²SCAN": 5.46, "PBEsol": 5.68, "RPBE": 5.16, "optB86b-vdW": 5.49}, "Ta-rich": {"r²SCAN": 5.46, "PBEsol": 5.68, "RPBE": 5.16, "optB86b-vdW": 5.49}, "C-rich": {"r²SCAN": 4.36, "PBEsol": 4.68, "RPBE": 4.17, "optB86b-vdW": 4.5}}, "activation energy with equilibrium vacancies, eV": {"Ta-rich": {"r²SCAN": 8.4, "PBEsol": 8.46, "RPBE": 7.91, "optB86b-vdW": 8.18}, "C-rich": {"r²SCAN": 7.3, "PBEsol": 7.46, "RPBE": 6.92, "optB86b-vdW": 7.19}}, "binding energy of the lowest pair, eV": {"r²SCAN": 1.45, "PBEsol": 1.52, "RPBE": 1.45, "optB86b-vdW": 1.44}, "activation energy at a fixed concentration of vacancies, eV": {"r²SCAN": 2.94, "PBEsol": 2.78, "RPBE": 2.75, "optB86b-vdW": 2.69}, "r²SCAN binding energy of a pair 5.39 Å apart, partly with the quicker settings, eV": 0.0, "the path's highest hop that moves the guest": {"in which": "the guest moves 2.86 Å", "its top over the lowest pair, eV": {"r²SCAN": 3.03, "PBEsol": 2.95, "RPBE": 2.93, "optB86b-vdW": 2.94}}, "directions": "That barrier is for travel within the (0 0 1) plane or any equivalent. A vacancy that goes further than 5.5 Å from the guest wasn't tried, and might open more directions at that barrier.", "migration barrier in all three dimensions (an upper bound), eV": {"PBEsol": 6.67, "RPBE": 6.54, "optB86b-vdW": 6.62}}, "rates": {"about": "Each is log₁₀ of a rate in s⁻¹, as ν exp(−E/kT) with that functional's energy. ν is 3.4 THz, the frequency in a sine-shaped well of the limiting hop's r²SCAN height, length and mass. That leaves out the entropy and the number of equivalent hops, which can add two or more decades, and an error of 0.1 eV is 0.75 decades at 400 °C.", "one pair's passages over the highest saddle": {"100 °C": {"r²SCAN": -46.7, "PBEsol": -45.6, "RPBE": -44.2, "optB86b-vdW": -43.3}, "400 °C": {"r²SCAN": -20.3, "PBEsol": -19.7, "RPBE": -18.9, "optB86b-vdW": -18.4}, "800 °C": {"r²SCAN": -8.1, "PBEsol": -7.7, "RPBE": -7.2, "optB86b-vdW": -6.9}}}, "the lowest form, in r²SCAN": {"form": "The guest is on a site of Ta, 0.4 Å from its centre. Empty site: Ta (2.6 Å from the guest).", "guest's nearest atoms' distances, Å": {"C": [2.41, 2.41, 2.57], "Ta": [2.96, 2.96, 3.08, 3.08]}, "guest's moment, μB": 0.0, "relaxation volume, Å³": 3.5, "atoms around the guest (x y z from it, Å)": "C 1.47 -1.01 1.62; C -0.14 1.78 1.62; C -1.73 -1.00 1.61; Ta -0.13 -2.01 -2.17; Ta -1.81 0.89 -2.17; Ta 3.05 -0.14 0.40; Ta 1.40 2.71 0.40; Ta 1.42 -2.78 0.36; Ta -1.70 2.62 0.36; Ta 1.39 0.80 2.83; Ta -1.70 -2.76 0.36; Ta -3.24 -0.09 0.36; Ta -0.14 -1.85 2.82; Ta -1.67 0.80 2.82"}, "the highest saddle, in r²SCAN": {"on a hop in which": "an atom of Ta moves 3.22 Å", "that atom's nearest atoms' distances, Å": {"C": [2.53, 2.74, 3.02, 3.27], "Ta": [2.55, 2.7, 2.88, 3.08, 3.11], "Ca": [2.88]}, "guest's nearest atoms' distances, Å": {"C": [2.37, 2.4, 2.4], "Ta": [2.88, 2.98, 3.02]}, "guest's moment, μB": 0.0, "relaxation volume, Å³": 4.0, "atoms around the guest (x y z from it, Å)": "C 1.59 -0.91 1.49; C -0.04 1.88 1.49; C -1.65 -0.86 1.51; Ta -0.69 -2.56 -1.13; Ta 1.60 0.95 -2.33; Ta -1.70 0.91 -2.32; Ta 3.08 0.03 0.21; Ta -3.11 -0.04 0.21; Ta 1.51 2.72 0.20; Ta -1.59 2.69 0.20; Ta -0.07 -1.76 2.62; Ta 1.63 -2.69 0.24; Ta 1.50 0.91 2.69; Ta -1.57 0.92 2.70"}, "path": {"about": "Energies here are r²SCAN's with the quicker settings, over form A, which is the lowest with the final ones. These hops can be repeated without end, and each round advances the guest by 1.56 Å along [1 0 0] on average.", "forms": {"A": {"energy, eV": 0.0, "form": "The guest is on a site of Ta, 0.4 Å from its centre. Empty site: Ta (2.6 Å from the guest)."}, "B": {"energy, eV": 1.38, "form": "The guest is on a site of Ta, 0.18 Å from its centre. Empty site: Ta (3.0 Å from the guest)."}}, "hops": [{"from": "A", "to": "B", "in which": "an atom of Ta moves 3.22 Å", "top, eV": 4.39}, {"from": "B", "to": "B", "in which": "the guest moves 2.86 Å", "top, eV": 2.99}, {"from": "B", "to": "A", "in which": "an atom of Ta moves 3.22 Å", "top, eV": 4.39}, {"from": "A", "to": "A", "in which": "the guest moves 2.24 Å", "top, eV": 0.62}]}, "run_times": ["r²SCAN relaxation of the perfect supercell, in our DFT code (108 atoms): 64 s on 16 vCPUs (AMD EPYC).", "r²SCAN single points at the full cutoff, on the fine mesh with a search for lower electronic states, and on the coarse mesh, in our DFT code, 2 runs (107 to 108 atoms): 641 to 657 s each on 16 vCPUs (AMD EPYC).", "single points in PBEsol, RPBE, optB86b-vdW, in our DFT code, 2 runs (107 to 108 atoms): 102 to 114 s each on 8 vCPUs (AMD EPYC).", "relaxations of a reference crystal or molecule in each functional, in our DFT code, 8 runs (1 to 8 atoms): 4 to 23 s each on 8 vCPUs (AMD EPYC, Intel Xeon 6975P-C).", "a search for forms and paths with the learned potential PET-OMat-S 1.0, which only proposes structures (107 atoms): 361 s on 8 vCPUs (Intel Xeon).", "a stretch of the search for the lowest path, which is many r²SCAN relaxations and elastic bands, in our DFT code (107 atoms): 247 s on one H100.", "r²SCAN single points at the full cutoff, on the fine mesh with a search for lower electronic states, and on the coarse mesh, in our DFT code, 7 runs (107 to 108 atoms): 27 to 44 s each on one H100.", "single points in PBEsol, RPBE, optB86b-vdW, in our DFT code, 2 runs (107 to 108 atoms): 10 to 37 s each on one H100.", "a search for single sites' forms with the learned potential PET-OMat-S 1.0, which only proposes structures, 2 runs (107 to 108 atoms): 41 to 214 s each on 4 vCPUs (AMD EPYC, Intel Xeon).", "r²SCAN relaxations of one site, in our DFT code, 2 runs (107 to 108 atoms): 78 to 220 s each on 8 vCPUs (AMD EPYC, AMD EPYC 9755)."]}